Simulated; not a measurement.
{"formula": "Mg2In2Se5", "space_group": "P-3m1", "property": "point defect", "of": {"defect": "Sn on In's site"}, "method": {"name": "DD-RSH-CAM supercell at one k-point, with the atoms held where r²SCAN+rVV10 left them after a search in PBEsol, and corrected for its size", "program": "VASP 6.6.1, with our DFT code for the band gap and the permittivities, and pydefect 0.10.1 for the correction", "known_error": "Seventeen donors' levels were 0.19 eV from measured ones on average, but the six deeper than 0.1 eV were 0.4 off and the worst 1.7."}, "notes": ["Charges from +1 to −1 were calculated, in a supercell of 63 atoms whose images lie 10.6 Å apart. There, at one mean-value k-point, away from Γ, VASP relaxed eleven defect structures with PBEsol, and then, with r²SCAN+rVV10, the best at each charge that the defect held. A relaxation stops, often at its first step in the second functional, once it is predicted to gain under 4 meV more in the first or 8 meV in the second, and that gain is counted. One that runs out of steps may have up to 50 meV left. The size correction (after Kumagai and Oba) uses a static permittivity of 9.0 to 13.5 by axis.", "VASP then ran DD-RSH-CAM on four of the defect's structures and on the perfect cell, with the atoms held. Those are the states that were stable in r²SCAN or might become so, and the hybrid hasn't tested any other charge. The valence-band top is the perfect cell's highest level, moved by r²SCAN's step from its k-point to the true top, and the gap of 1.9 eV is DD-RSH-CAM's by our DFT code. DD-RSH-CAM's share of exact exchange falls from 100% at short range to 16% at long range, which is the inverse of the crystal's electronic permittivity, and is half way between at 0.4 Å.", "Only the nearest neighbours are listed, so longer bonds may be left out."], "caution": "Some of these results are doubtful; see the notes after them.", "structure": {"cell": {"a": 4.021, "c": 16.431}, "sites": [["Mg", "2d", "1/3", "2/3", 0.0957], ["In", "2d", "1/3", "2/3", 0.6714], ["Se", "1a", 0, 0, 0], ["Se", "2d", "1/3", "2/3", 0.404], ["Se", "2d", "1/3", "2/3", 0.8233]], "relaxed_in": "r²SCAN+rVV10", "starting_structure": "a calculated one, made by putting other elements into a structure from the Materials Project or the Crystallography Open Database and relaxing it with the learned potential PET-OMat"}, "values": {"host_band_gap_eV": 1.87, "stable_charges": null, "transition_levels": [{"charges": "+1/-1", "above_valence_band_eV": null, "below_conduction_band_eV": null}]}, "ground_state": {"method": "r²SCAN+rVV10", "program": "our DFT code", "energy_above_hull_meV_per_atom": 11, "magnetic_order": "none"}, "notes_on_the_results": {"notes": ["As the Fermi level rises through the gap, the defect's charge seems to go from +1 to −1. (+1/−1) isn't settled: at a charge of 0, the study in r²SCAN, with self-interaction taken out, traps its electron, and the hybrid binds it less than that study does, and by under 0.6 eV if at all, on a structure from that study. Whatever that state's energy, the charges +1 and −1 cross 1.65 eV above the valence-band top and 0.23 eV below the conduction-band bottom, so the donor level is at least that deep. The charge of −1 may not be stable at all, since the state at a charge of 0 may lie lower.", "Counting from the valence-band top, the study from r²SCAN+rVV10's energies, in HSE06's gap of 1.4 eV, has (+1/0) at 1.05 eV. That puts (+1/0) 0.40 eV below HSE06's conduction-band bottom. That study's energy at a charge of 0 isn't plain r²SCAN's, whose self-interaction tends to spread a carrier. The trapped electron's energy is taken from its orbital, as calculated in the same structure without that carrier. Not all of that study's levels are settled.", "At a charge of +1, it has 4 Se at 2.47 to 2.60 Å, where In had 4 Se at 2.50 to 2.63 Å. At a charge of −1, it has 4 Se at 2.64 to 2.98 Å, where In had 4 Se at 2.50 to 2.63 Å, and lies 0.8 Å off the site.", "With self-interaction taken out, the study in r²SCAN traps an electron 0.40 eV from the conduction-band bottom, at a charge of 0. Methods can differ by half an eV or more on such a carrier, even on one structure.", "These further numbers aren't settled. A state at a charge of 0 isn't counted, since a carrier is bound less than in r²SCAN with its self-interaction taken out. If it is counted, then by DD-RSH-CAM's own states, at +1, 0 and −1, the metastable (+1/0) lies 0.22 eV below the conduction-band bottom.", "No starting structure put a second electron into the first one's distortion, so a state with two may lie lower than any here, which would deepen its level or add one.", "The remaining notes are on the crystal's structure and ground state.", "At its size, the gap in r²SCAN+rVV10 is typically 20 to 40% too narrow, by our tests, and can be under half the real one."]}, "run_times": {"this_property": ["Our DFT code, r²SCAN DFPT permittivity and Born charges with their ground state (9 atoms, 144 k-points, 288-point k-mesh for the density and further k-points of its own for the field's response): 2.7 min on 4 vCPUs (AMD EPYC 9R45).", "Our DFT code, RPA@r²SCAN dielectric matrix at one q-point with its ground state (9 atoms, 4 k-points, 960 empty bands, 150 eV screening cutoff): 18 s on 16 vCPUs (Intel Xeon).", "Our DFT code, DD-RSH-CAM single point (9 atoms, 98 k-points): 48 s on 16 vCPUs (Intel Xeon).", "Our DFT code, r²SCAN single point, 2 runs (9 atoms): 5 s (72 k-points) and 7 s (225 k-points) on 4 vCPUs.", "Our DFT code, r²SCAN single point with band energies, 2 runs (9 atoms, 72 k-points): 6 s (bands at 4 k-points) and 10 s (bands at 59 k-points) on 4 vCPUs.", "Our DFT code, HSE06 single point (9 atoms, 98 k-points): 62 s on 16 vCPUs (Intel Xeon).", "Our DFT code, r²SCAN single point with band energies (9 atoms, 98 k-points, bands at 4 k-points): 7 s on 4 vCPUs (Intel Xeon 6975P-C).", "Our DFT code, r²SCAN DFPT Γ-point phonons, permittivity and Born charges with their ground state (9 atoms, 144 k-points, 288-point k-mesh for the density and further k-points of its own for the field's response): 3.3 min on 4 vCPUs (AMD EPYC 9R45).", "pydefect, finite-size charge corrections, 18 runs: 2 to 3 s each on 4 vCPUs, summing to 38 s.", "Its runs, timed or not, include those on the perfect crystal, and the semilocal search for the defect's structures."]}}